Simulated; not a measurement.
{"formula": "Ag5Al", "space_group": "P2/m", "property": "Bader charges", "method": {"name": "r²SCAN, with Bader's analysis of the density", "program": "our DFT code", "known_error": "In our tests on over 100 crystals, our DFT code's and VASP's mean charges of an element differed by 0.01 e in the median, and by about 0.3 e at most, in perchlorates, where our DFT code's match a calculation with all the electrons."}, "notes": ["Sites are numbered by element in the order of the structure's list, and are given only where an element's atoms differ by 0.05 e or more.", "A Bader charge is not an oxidation state: in a salt it's usually smaller, and in an alloy it also counts how the atoms share the space.", "Our own script averages the atoms' charges, and gives any maximum of the density on a bond between two like atoms of a non-metal or metalloid to those atoms.", "Electrons between the atoms, as in an electride, count as an atom's unless the density has a maximum there."], "structure": {"cell": {"a": 4.93, "b": 2.924, "c": 7.048, "beta": 92.72}, "sites": [["Ag", "1a", 0, 0, 0], ["Ag", "2m", 0.339, 0, 0.6796], ["Ag", "2n", 0.1692, 0.5, 0.3392], ["Al", "1e", 0.5, 0.5, 0]], "relaxed_in": "r²SCAN", "starting_structure": "a calculated one from the Alexandria database"}, "values": {"mean_charges_e": {"Ag": -0.19, "Al": 0.93}, "charges_of_unlike_sites_e": {"Ag1": -0.32, "Ag2": -0.25, "Ag3": -0.06}, "mean_basin_volumes_Å3": {"Ag": 17.8, "Al": 12.2}}, "ground_state": {"method": "r²SCAN", "program": "our DFT code", "energy_above_hull_meV_per_atom": 34, "magnetic_order": "none"}, "run_times": {"this_property": ["Our DFT code, r²SCAN single point with Bader charges (6 atoms, 840 k-points): 43 s on 4 vCPUs (Intel Xeon)."]}}